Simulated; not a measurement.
{"formula": "LaMg2ZnP3", "space_group": "P6_3/mmc", "property": "electronic permittivity and Born charges", "method": {"name": "HSE06 perturbation theory, with the ions held, on the structure from r²SCAN", "program": "dft", "known_error": "In our tests of HSE06 on 19 crystals without moments, the electronic permittivity was typically 2% from the measured one, and at worst 35% too low."}, "notes": ["The indices and the reflectance, at normal incidence, hold well below the gap and above the vibrations, and the polarisability is by Clausius and Mossotti's relation. A single permittivity is a mean over directions, and the single index and the reflectance follow from the mean electronic permittivity. The principal indices are listed lowest first, and the birefringence is their spread.", "Tensors have x along a and y in the plane of a and b, and a Born tensor is that of the atom at its site's listed position, with a row for each direction of the field. An element's sites are numbered in the structure's order.", "The structure's stability wasn't tested in HSE06."], "caution": "Some of these results are doubtful; see the notes after them.", "structure": {"cell": {"a": 4.13, "c": 21.55}, "sites": [["La", "2a", 0, 0, 0], ["Mg", "4f", "1/3", "2/3", 0.6328], ["Zn", "2c", "1/3", "2/3", 0.25], ["P", "2d", "1/3", "2/3", 0.75], ["P", "4f", "1/3", "2/3", 0.0834]], "relaxed_in": "r²SCAN", "starting_structure": "a calculated one, made by putting other elements into a structure from the Materials Project or the Crystallography Open Database and relaxing it with the learned potential PET-OMat"}, "values": {"electronic_permittivity": 8.6, "refractive_index": 2.93, "principal_refractive_indices": [2.782, 3.005, 3.005], "birefringence": 0.223, "reflectance_below_the_gap": 0.241, "electronic_polarisability_Å3_per_formula_unit": 27.2, "electronic_permittivity_tensor": [[9.03, 0, 0], [0, 9.03, 0], [0, 0, 7.74]], "born_charges_e": [{"site": "La", "mean": 3.84, "tensor": [[4.31, 0, 0], [0, 4.31, 0], [0, 0, 2.91]]}, {"site": "Mg", "mean": 1.92, "tensor": [[1.66, 0, 0], [0, 1.66, 0], [0, 0, 2.44]]}, {"site": "Zn", "mean": 1.9, "tensor": [[2.23, 0, 0], [0, 2.23, 0], [0, 0, 1.24]]}, {"site": "P1", "mean": -2.69, "tensor": [[-2.52, 0, 0], [0, -2.52, 0], [0, 0, -3.02]]}, {"site": "P2", "mean": -3.45, "tensor": [[-3.67, 0, 0], [0, -3.67, 0], [0, 0, -3.0]]}]}, "ground_state": {"method": "r²SCAN", "program": "dft", "energy_above_hull_meV_per_atom": 0, "magnetic_order": "none"}, "notes_on_the_results": {"notes": ["Where the gap without exact exchange is narrow or closed, as it is here, HSE06's electronic permittivity can be far off.", "The remaining notes are on the crystal's structure and ground state.", "At its size, the gap in r²SCAN is typically 20 to 40% too narrow, by our tests, and can be under half the real one."]}, "run_times": {"this_property": ["HSE06 single point (14 atoms, 25 k-points): 13 s on 16 vCPUs (AMD EPYC).", "HSE06 DFPT permittivity and Born charges with their ground state (14 atoms, 25 k-points, 200-point k-mesh for the field's response in a reduced basis, 1,024-point k-mesh for the sum of the electric susceptibility, 9-point k-mesh for the exact exchange in that response): 20 min on 32 vCPUs (AMD EPYC).", "Together these used 11 vCPU-hours."]}}